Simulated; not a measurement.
{"formula": "K2CrH2F8", "space_group": "P2_1/c", "property": "dielectric response", "method": {"name": "r²SCAN+U (U = 1 eV on Cr) finite displacements for the vibrations and the Born charges, by forces and Berry phases, and HSE06 perturbation theory for the electronic permittivity, at 0 K, in its magnetic order", "program": "dft", "known_error": "In our tests of this method on magnetic insulators in which HSE06 gave a value, most of them with a U, the electronic permittivity was typically 5% from the measured one (12 crystals, whose mean errors reached 10%), and the static one typically 7% (15, many measured at room temperature, whose mean errors reached 21%), but no tested crystal was molecular or hydrogen-bonded."}, "notes": ["Perturbation theory here doesn't take r²SCAN with spin, so the electronic permittivity is HSE06's, on the same structure.", "Any group that turns in the real crystal, and would add to the static permittivity, is held here in one orientation.", "The indices and the reflectance, at normal incidence, hold well below the gap and above the vibrations, and the polarisability is by Clausius and Mossotti's relation. A single permittivity is a mean over directions, and the single index and the reflectance follow from the mean electronic permittivity. The principal indices are listed lowest first, and the birefringence is their spread.", "Tensors have x along a and y in the plane of a and b, and a Born tensor is that of the atom at its site's listed position, with a row for each direction of the field. An element's sites are numbered in the structure's order.", "The listed frequencies are harmonic, at Γ and transverse, with each degenerate set given once. Stability away from Γ wasn't calculated.", "The remaining notes are on the crystal's structure and ground state.", "In our tests on five chlorides and bromides, the gap in r²SCAN with a U was up to 1.5 eV too narrow. We have tested no fluoride, whose gap may be several eV too narrow.", "r²SCAN+U can choose the wrong magnetic order, or give one to a crystal that really has none."], "caution": "Some of these results are doubtful; see the notes after them.", "structure": {"cell": {"a": 5.223, "b": 7.996, "c": 8.448, "beta": 92.1}, "sites": [["K", "4e", 0.4249, 0.1864, 0.7094], ["Cr", "2a", 0, 0, 0], ["H", "4e", 0.1351, 0.6684, 0.0538], ["F", "4e", 0.0916, 0.2258, 0.9632], ["F", "4e", 0.1726, 0.005, 0.1888], ["F", "4e", 0.2973, 0.6087, 0.0623], ["F", "4e", 0.2848, 0.5675, 0.4059]], "relaxed_in": "r²SCAN+U (U = 1 eV on Cr)", "starting_structure": "a calculated one from the Materials Project"}, "values": {"static_permittivity": 5.01, "electronic_permittivity": 2.01, "ionic_permittivity": 3.0, "refractive_index": 1.42, "principal_refractive_indices": [1.403, 1.411, 1.443], "birefringence": 0.039, "reflectance_below_the_gap": 0.03, "electronic_polarisability_Å3_per_formula_unit": 10.6, "static_permittivity_tensor": [[5.43, 0, 0.29], [0, 4.55, 0], [0.29, 0, 5.06]], "electronic_permittivity_tensor": [[2.08, 0, 0.01], [0, 1.97, 0], [0.01, 0, 1.99]], "born_charges_e": [{"site": "K", "mean": 1.22, "tensor": [[1.26, 0.05, -0.03], [0.01, 1.2, -0.13], [0.02, -0.23, 1.21]]}, {"site": "Cr", "mean": 3.64, "tensor": [[3.97, -0.3, 0.09], [-0.16, 3.24, 0.1], [-0.06, 0.04, 3.7]]}, {"site": "H", "mean": 0.78, "tensor": [[1.0, -0.46, 0.08], [-0.73, 0.92, -0.11], [0.14, -0.13, 0.43]]}, {"site": "F1", "mean": -1.02, "tensor": [[-0.87, 0.03, -0.02], [0.06, -1.6, 0.18], [-0.02, 0.21, -0.59]]}, {"site": "F2", "mean": -0.99, "tensor": [[-0.96, 0.01, -0.54], [0.02, -0.59, -0.04], [-0.5, -0.02, -1.43]]}, {"site": "F3", "mean": -0.8, "tensor": [[-0.89, 0.24, -0.03], [0.39, -0.86, 0.09], [-0.07, 0.08, -0.65]]}, {"site": "F4", "mean": -1.01, "tensor": [[-1.53, -0.35, 0.49], [-0.34, -0.68, 0.16], [0.46, 0.15, -0.82]]}], "infrared_active_frequencies_cm-1": [62, 70, 71, 97, 100, 107, 110, 110, 124, 140, 141, 144, 148, 184, 193, 194, 196, 222, 224, 261, 261, 300, 301, 320, 322, 378, 380, 532, 543, 619, 619, 646, 655, 894, 923, 925, 928, 3038, 3039], "permittivity_that_each_adds": [0.0, 0.0, 0.09, 0.01, 0.04, 0.0, 0.06, 0.16, 0.71, 0.62, 0.01, 0.07, 0.43, 0.0, 0.0, 0.0, 0.0, 0.0, 0.0, 0.02, 0.0, 0.02, 0.01, 0.04, 0.0, 0.06, 0.03, 0.15, 0.02, 0.16, 0.02, 0.12, 0.01, 0.04, 0.02, 0.02, 0.0, 0.02, 0.03], "other_optical_frequencies_cm-1": [64, 69, 71, 79, 82, 87, 106, 113, 117, 121, 124, 125, 139, 155, 167, 169, 226, 227, 265, 272, 322, 324, 371, 373, 456, 468, 511, 513, 616, 616, 886, 904, 973, 987, 3057, 3072], "highest_polar_longitudinal_frequency_cm-1": 3096}, "ground_state": {"method": "r²SCAN+U", "program": "dft", "energy_above_hull_meV_per_atom": 0, "magnetic_order": "ferromagnetic", "kind_of_order_is_decided_in_this_method": false}, "notes_on_the_results": {"notes": ["Of the 3.00 that the ions add to the mean permittivity, 0.71 comes from the vibration at 124 cm⁻¹ (kinetic energy 49% F and 45% K), 0.62 from that at 140 cm⁻¹ (62% K and 35% F) and 0.43 from that at 148 cm⁻¹ (73% K and 22% F). The lowest vibration that adds 0.1 or more is at 110 cm⁻¹ (66% F and 24% K), and adds 0.16. The polar vibrations' mean frequency, weighted by what each adds and taken over inverse squares, is 151 cm⁻¹. That leaves out those under 100 cm⁻¹, which together add only 0.10.", "The lowest optical vibration's kinetic energy is 73% F and 23% Cr, and the highest one's 94% H.", "A proton lies in a short hydrogen bond, which harmonic vibrations describe poorly.", "Where the gap without exact exchange is narrow or closed, as it is here, HSE06's electronic permittivity can be far off.", "The structure's symmetry forbids piezoelectricity.", "For comparison, the crystal was relaxed again and calculated wholly in PBEsol, with a U of 2.8 eV on Cr. Its volume there is 4.2% larger. Its gap on the k-mesh is then 1.31 eV. That gives a mean electronic permittivity of 2.11 and a static one of 5.67, with the lowest vibration at 56 cm⁻¹. That relaxation, and any run in PBEsol with phonons or Berry phases, count in this record's times, but not in its values.", "The remaining notes are on the crystal's structure and ground state.", "The magnetic order is undecided, since the lowest states are too close to rank with confidence."]}, "run_times": {"this_property": ["r²SCAN+U finite-difference Γ-point phonons with their ground state (26 atoms, 60 k-points, spin-polarised): 22 min on 16 vCPUs (Intel Xeon).", "r²SCAN+U single point with Berry-phase polarisation, 40 runs (26 atoms, 175 k-points, spin-polarised): 28 s to 2.9 min each on 16 vCPUs, summing to 57 min.", "HSE06 single point (26 atoms, 24 k-points, spin-polarised): 8.5 min on 16 vCPUs (Intel Xeon).", "HSE06 DFPT permittivity and Born charges with their ground state (26 atoms, 24 k-points, further k-points of its own for the field's response, spin-polarised): 12 min on 32 vCPUs (Intel Xeon).", "PBEsol+U single point, 2 runs (26 atoms, 24 k-points, spin-polarised): 19 to 23 s each on 4 vCPUs (AMD EPYC).", "PBEsol+U single point (26 atoms, 112 k-points, spin-polarised): 18 s on 16 vCPUs (AMD EPYC).", "PBEsol+U search for the lowest filling of the orbitals (26 atoms, 12 k-points, spin-polarised, light settings): 2.9 min on 4 vCPUs (AMD EPYC).", "PBEsol+U relaxation (26 atoms, 24 k-points, spin-polarised, 8 steps): 18 s on 16 vCPUs (AMD EPYC).", "PBEsol+U single point with band energies, 2 runs (26 atoms, 112 k-points, spin-polarised): 16 s (bands at 5 k-points) and 24 s (bands at 70 k-points) on 16 vCPUs (AMD EPYC).", "PBEsol+U DFPT Γ-point phonons, permittivity and Born charges with their ground state (26 atoms, 60 k-points, further k-points of its own for the field's response, spin-polarised): 3.8 min on 16 vCPUs (Intel Xeon).", "Together these used 31 vCPU-hours."]}}